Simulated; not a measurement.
{"formula": "Cs4KAg3F12", "space_group": "I4/mmm", "property": "effective masses", "method": {"name": "r²SCAN without spin–orbit coupling or phonons, as the bare bands' conductivity masses, averaged over each edge's carriers at 300 K", "program": "The DFT code and BoltzTraP2 26.3.1", "known_error": "We have no test on magnets, whose masses depend strongly on the functional."}, "notes": ["A carrier's mass is the harmonic mean over directions.", "The distance to the next band is the least at one k-point, among the states within 0.1 eV of the edge.", "The moments are held in their order, which a real crystal may have lost at 300 K. Another order, even of nearly the same energy, can halve or double a heavy mass.", "The calculated cell is nearly 8 copies of a smaller one. That folds the bands, so the next band can be the same one, brought from another wavevector.", "The remaining notes are on the crystal's structure and ground state.", "r²SCAN can choose the wrong magnetic order, or give one to a crystal that really has none."], "caution": "Some of these results are doubtful; see the notes after them.", "values": {"electron_mass_mₑ": 1.7, "electron_masses_by_direction_mₑ": {"in the ab plane": 15, "along c": 0.61}, "electron_density_of_states_mass_mₑ": 3.5, "effective_density_of_conduction_states_at_300_K_per_cm3": 1.6e+20, "distance_to_the_next_conduction_band_of_its_spin_eV": 0.07, "hole_mass_mₑ": 2.2, "hole_masses_by_direction_mₑ": {"in the ab plane": 1.6, "along c": 9.6}, "hole_density_of_states_mass_mₑ": 5.2, "effective_density_of_valence_states_at_300_K_per_cm3": 3e+20, "distance_to_the_next_valence_band_of_its_spin_eV": 0.0}, "structure": {"cell": {"a": 9.127, "c": 8.903}, "sites": [["Cs", "8f", 0.25, 0.25, 0.25], ["K", "2a", 0, 0, 0], ["Ag", "2b", 0, 0, 0.5], ["Ag", "4c", 0, 0.5, 0], ["F", "4d", 0, 0.5, 0.25], ["F", "4e", 0, 0, 0.2706], ["F", "8i", 0.2772, 0, 0], ["F", "8j", 0.266, 0.5, 0]], "relaxed_in": "r²SCAN", "starting_structure": "a calculated one from the Alexandria database"}, "ground_state": {"method": "r²SCAN", "program": "dft", "energy_above_hull_meV_per_atom": 4, "magnetic_order": "antiferromagnetic", "kind_of_order_is_decided_in_this_method": false}, "notes_on_the_results": {"notes": ["The gap of these bands, 0.49 eV, is well under HSE06's, 1.66, so their edges may be other states than the real ones, or have other shapes.", "The remaining notes are on the crystal's structure and ground state.", "The crystal's relaxation began in space group Im-3m with 20 atoms in the primitive cell, and didn't keep that symmetry.", "The magnetic order is undecided, since the states that were compared may fill their orbitals differently.", "Against the structure on which the magnetic orders were first compared, the lowest one's relaxation strains the crystal by up to 1.3% and shifts atoms by up to 0.14 Å.", "Without a U, the gap in r²SCAN of a compound with moments on an open d shell can be several times too narrow."]}, "run_times": {"this_property": ["r²SCAN single point with band energies, 8 runs (40 atoms, 54 k-points, spin-polarised): from 50 s (bands at 18 k-points) to 5.7 min (bands at 136 k-points) on 16 vCPUs, summing to 22 min.", "BoltzTraP2, band interpolation and Boltzmann transport (40 atoms, 12 bands, 375 irreducible k-points): 3 s on 4 vCPUs (AMD EPYC).", "Together these used 6.0 vCPU-hours."]}}